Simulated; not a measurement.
{"subject": "a clean grain boundary", "material": "Cu (fcc)", "boundary": "Σ17 (334)[1-10] symmetric tilt boundary", "method": "Plane-wave PAW DFT in our DFT code, at 0 K, without vibrations or spin–orbit coupling. The cell is a periodic bicrystal of 82 atoms, with two equivalent boundaries about 13 Å apart. r²SCAN relaxed its atoms (to 0.01 eV/Å, from a shaken start in place of the program's test for saddles) and its third vector, with the other two held at r²SCAN's bulk lattice. The boundary's energy is the bicrystal's excess over the perfect crystal, on the same k-points in the plane. The work of separation is the energy to part one boundary into two faces in the same repeat, so it has no plastic work and no larger reconstruction. The faces are as the cut leaves them, and may keep part of the boundary. r²SCAN relaxed the faces on a coarser mesh, and their energy is on the bicrystal's. The values in PBEsol and RPBE are single points on r²SCAN's structures, scaled evenly to each method's own bulk volume. The bicrystal's mesh has 96 k-points, a Gaussian smearing of 0.15 eV is extrapolated to none, and the smooth cutoff's middle is 450 eV in r²SCAN, 450 eV in PBEsol and 450 eV in RPBE. The search for lower electronic states was on for these energies.", "search": "Potentials only proposed the structures. 4,981 trials, many with annealing, varied the grains' slide and the boundary's number of atoms, in repeats of up to 2 coincidence cells. Most ran on the learned potential NEP89, and the learned potential PET-MAD ranked the best. The first two searches, which were independent, ended on the same energy. r²SCAN relaxed 3 candidates, and this is the lowest that ended soundly, or the simplest within 0.003 J/m² plus 0.7% of it. The cut is the weakest that the potential found among 76 flat and wavy ones, with the two weakest compared in r²SCAN.", "lab_check": "This sort missed its lab check, of clean boundaries in metals. The median of three of our higher-energy boundaries stood for a polycrystal. The energies were measured hot, and ours are at 0 K. Works of separation are unchecked.", "our_tests": "These are of samples from all our crystals. Of 62 boundaries searched again, about three times as long and from other seeds, 4 fell by 3 to 5% in energy and no other by over 1%. In 30, grains 1.7 times as thick changed the energy by 1.3% on average (at most 6.5%), and the excess volume by 0.03 Å (10% of its mean). Relaxing 13 again, with no symmetry and the program's own tolerances and test for saddles, left 12 within 0.5%, while one grain of the other transformed. On six, VASP's r²SCAN was within 3% of our DFT code's in the work of separation, and in the energy within 4%, or 0.003 J/m² for a twin of 0.02.", "doubts": ["Some of these results are doubtful; see the notes after them."], "geometry": {"relation": "The upper grain is the lower one turned by 180° about the boundary's normal.", "disorientation_deg": 61.9, "lower_grain's_directions": {"x": "[1-10]", "y": "[22-3]"}, "r²SCAN_lattice_constants_A": [3.576, 3.576, 3.576], "in_series": ["symmetric tilt about [1-10], at 93.4° (the tilt angle, which is 0° on (001))"]}, "work_of_separation_J_m2": {"r²SCAN": 2.83, "PBEsol": 2.98, "RPBE": 1.98}, "r²SCAN_form": {"about": "A bond joins atoms within 3.05 Å. An atom is disturbed if its nearest shells, of twelve or more atoms, lie, as a root mean square, over a tenth of the shortest bond from their places in either grain. A hole's radius is the distance from its middle to the nearest nucleus. Counts are for one boundary.", "excess_volume_A3_per_A2": 0.06, "repeat_in_coincidence_cells": 1, "repeat's_area_A2": 37.3, "the_boundary's_plane_is": "no mirror or glide plane", "disturbed_atoms_per_nm2": 48.3, "net_bonds_missing_per_nm2": 2.7, "bonds_cut_in_separation_per_nm2": 61.7, "shortest_distances_A": {"bicrystal": {"Cu–Cu": 2.36}, "bulk": {"Cu–Cu": 2.53}}, "roomiest_hole's_radius_A": {"bicrystal": 1.91, "bulk": 1.79}}, "r²SCAN_sites": {"about": "The 12 most disturbed of the boundary's unlike sites, and then the bulk's.", "columns": ["element", "height_over_the_boundary_A", "in_each_repeat", "bonds", "shortest_bond_A", "mean_bond_A", "voronoi_volume_A3", "bader_charge_e"], "rows": [["Cu", -1.3, 1, 12, 2.49, 2.57, 12.1, 0.03], ["Cu", -0.95, 1, 11, 2.36, 2.48, 11.1, -0.04], ["Cu", -0.04, 1, 12, 2.42, 2.51, 11.1, -0.02], ["Cu", 1.05, 1, 11, 2.39, 2.46, 10.9, -0.04], ["Cu", -0.17, 1, 12, 2.45, 2.57, 11.9, 0.01], ["Cu", -3.18, 1, 12, 2.36, 2.55, 11.6, 0.0], ["Cu", 1.02, 1, 13, 2.46, 2.6, 11.8, 0.03], ["Cu", -2.01, 1, 11, 2.4, 2.49, 11.4, -0.01], ["Cu", 1.97, 1, 11, 2.42, 2.45, 10.8, -0.04], ["Cu", -3.71, 1, 11, 2.4, 2.51, 11.6, 0.0], ["Cu", 2.23, 1, 13, 2.52, 2.63, 12.4, 0.05], ["Cu", 2.08, 1, 12, 2.49, 2.55, 11.6, -0.01], ["Cu", "bulk", null, 12, 2.53, 2.53, 11.4, 0.0]]}, "r²SCAN_other_forms": [{"repeat_in_coincidence_cells": 1, "excess_volume_A3_per_A2": 0.09}, {"repeat_in_coincidence_cells": 1, "excess_volume_A3_per_A2": 0.02}], "r²SCAN_structure": {"about": "The relaxed bicrystal, in Cartesian Å. One boundary lies at z = 12.64, and the other at about 0.", "cell": [[2.528, 0.0, 0.0], [0.0, 14.743, 0.0], [0.0, 0.0, 25.272]], "atoms": ["Cu 1.90 7.07 0.02", "Cu 0.63 9.21 0.03", "Cu 1.90 13.72 1.02", "Cu 0.63 1.10 1.05", "Cu 0.63 11.84 1.97", "Cu 1.90 5.49 2.08", "Cu 0.63 7.64 2.11", "Cu 1.90 9.75 2.12", "Cu 0.63 3.32 2.23", "Cu 1.90 1.20 3.07", "Cu 0.63 13.81 3.39", "Cu 1.90 11.63 4.04", "Cu 0.63 5.20 4.22", "Cu 1.90 7.34 4.23", "Cu 0.63 9.48 4.24", "Cu 1.90 3.08 4.58", "Cu 0.63 0.88 5.16", "Cu 1.90 13.47 5.64", "Cu 0.63 11.31 6.15", "Cu 0.63 7.02 6.35", "Cu 1.90 9.16 6.35", "Cu 1.90 4.88 6.39", "Cu 0.63 2.72 6.77", "Cu 1.90 0.53 7.30", "Cu 0.63 13.11 7.87", "Cu 1.90 10.96 8.29", "Cu 0.63 8.80 8.46", "Cu 1.90 6.66 8.46", "Cu 0.63 4.51 8.53", "Cu 1.90 2.35 8.93", "Cu 0.63 0.24 9.46", "Cu 1.90 12.71 10.12", "Cu 0.63 10.50 10.44", "Cu 1.90 8.32 10.56", "Cu 0.63 6.18 10.57", "Cu 1.90 4.05 10.62", "Cu 1.90 1.60 11.33", "Cu 0.63 14.22 11.69", "Cu 0.63 11.90 12.47", "Cu 0.63 3.36 12.60", "Cu 1.90 9.81 12.61", "Cu 0.63 7.67 12.65", "Cu 1.90 5.53 12.67", "Cu 0.63 1.02 13.66", "Cu 1.90 13.64 13.68", "Cu 1.90 2.91 14.61", "Cu 0.63 9.25 14.72", "Cu 1.90 7.10 14.75", "Cu 0.63 4.99 14.76", "Cu 1.90 11.42 14.87", "Cu 0.63 13.54 15.71", "Cu 1.90 0.93 16.02", "Cu 0.63 3.11 16.67", "Cu 1.90 9.54 16.86", "Cu 0.63 7.40 16.87", "Cu 1.90 5.26 16.87", "Cu 0.63 11.66 17.22", "Cu 1.90 13.87 17.80", "Cu 0.63 1.27 18.27", "Cu 1.90 3.43 18.78", "Cu 1.90 7.72 18.98", "Cu 0.63 5.58 18.99", "Cu 0.63 9.86 19.02", "Cu 1.90 12.02 19.41", "Cu 0.63 14.21 19.93", "Cu 1.90 1.63 20.50", "Cu 0.63 3.78 20.93", "Cu 1.90 5.94 21.10", "Cu 0.63 8.08 21.10", "Cu 1.90 10.23 21.16", "Cu 0.63 12.40 21.57", "Cu 1.90 14.50 22.09", "Cu 0.63 2.03 22.75", "Cu 1.90 4.25 23.08", "Cu 0.63 6.42 23.19", "Cu 1.90 8.56 23.21", "Cu 0.63 10.70 23.26", "Cu 0.63 13.15 23.97", "Cu 1.90 0.52 24.32", "Cu 1.90 2.84 25.10", "Cu 1.90 11.38 25.23", "Cu 0.63 4.93 25.25"]}, "notes_on_the_results": {"doubts": ["Few or none of the search's random starts led straight to this form, so a lower one may well exist.", "The grains are distorted even in their middles (an atom's neighbours lie up to 0.21 Å from their places), so the two boundaries interact. ", "Its other forms may differ from it only in their grains' thickness."]}, "run_times": ["search for the boundary's low forms, on the learned potential NEP89 (in LAMMPS) and the learned potential PET-MAD, 4 runs: 896 to 1,215 s each on 16 vCPUs (AMD EPYC).", "r²SCAN relaxation of the bulk, in our DFT code (1 atoms): 13 s on 16 vCPUs (AMD EPYC).", "r²SCAN relaxation of one form of the boundary, with single points of it and of the perfect crystal, in our DFT code, 3 runs (80 to 82 atoms): 306 to 508 s each on 16 vCPUs (AMD EPYC).", "r²SCAN single points of the bicrystal and the perfect crystal, in our DFT code, 3 runs (41 to 80 atoms): 1,538 to 1,720 s each on 16 vCPUs (AMD EPYC).", "search for the weakest cut, on the learned potential PET-MAD (82 atoms): 85 s on 16 vCPUs (AMD EPYC).", "r²SCAN relaxation and single point of the cleaved cell, in our DFT code, 2 runs (82 atoms): 1,185 to 1,255 s each on 16 vCPUs (AMD EPYC).", "PBEsol relaxation of the bulk, in our DFT code (1 atoms): 12 s on 16 vCPUs (AMD EPYC).", "PBEsol single points of the bicrystal and the perfect crystal, in our DFT code (41 atoms): 763 s on 16 vCPUs (AMD EPYC).", "PBEsol single point of the cleaved cell, in our DFT code (82 atoms): 557 s on 16 vCPUs (AMD EPYC).", "RPBE relaxation of the bulk, in our DFT code (1 atoms): 13 s on 16 vCPUs (AMD EPYC).", "RPBE single points of the bicrystal and the perfect crystal, in our DFT code (41 atoms): 756 s on 16 vCPUs (AMD EPYC).", "RPBE single point of the cleaved cell, in our DFT code (82 atoms): 540 s on 16 vCPUs (AMD EPYC)."]}